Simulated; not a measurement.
{"formula": "Mg2NiO3", "space_group": "P-3m1", "property": "orbital make-up of the electronic states", "method": {"name": "r²SCAN+U (U = 2.4 eV on Ni), with Löwdin's projections of the states", "program": "our DFT code", "known_error": "In our tests on eleven compounds of Cr to Ni, VASP's U, which acts on other orbitals than our DFT code's, gave the d states 1 to 9 points more of the valence edge, in one made the lowest empty state another band's, and moved the d states' centre up by up to 0.4 eV and the anion's p down by up to 0.6 in the five where those were compared, while another choice of orbitals often changes a share by 10 to 60% of itself."}, "notes": ["Our DFT code projects the states on free atoms' orbitals, made orthogonal by Löwdin's method, and our own script averages over energy, so counts and shares are approximate.", "A shell's centre is the mean energy of the middle 80% of its filled states, over all its element's atoms, and its marks are the means around their 10% and 90% points. Its count includes its share of the bonds, so a formally empty shell has one too.", "What a shell has below the lowest energy that is counted, as in the 2s bands of N, O and F, is left out, so its count can be short.", "Energies are from the valence-band top, and states are counted down to −12 eV. A shell may have gaps between its marks, so its centre is a mean and needn't be a level. Weight in a distant band can pull a mark far out, and the centre too.", "The U lowers the filled states of the shell that it acts on and raises the empty ones, so these figures depend on its size.", "The shares of the highest filled and the lowest empty state are means over any states that are degenerate with them. Those within 0.3 eV can differ, since a flatter band nearby can outweigh that state.", "The rest of the states lies in shells that aren't named, such as most elements' outer s, or in no orbital, as between the atoms. Most metals' empty p shells aren't projected on, so their neighbours' counts and shares take in part of that weight.", "The remaining notes are on the crystal's structure and ground state.", "In our tests on oxides of divalent Mn or Ni, the gap in r²SCAN with a U was mostly too narrow, by up to 1.8 eV.", "r²SCAN+U can choose the wrong magnetic order, or give one to a crystal that really has none."], "caution": "The crystal's structure or ground state is in some doubt; see the notes after the results.", "values": {"filled_shells": {"Ni 3d": {"electrons_per_atom": 8.2, "centre_eV": -2.61, "lower_mark_eV": -5.2, "upper_mark_eV": -0.8}, "O 2p": {"electrons_per_atom": 5.4, "centre_eV": -2.72, "lower_mark_eV": -5.1, "upper_mark_eV": -0.8}}, "shares_within_0.3_eV_of_the_valence_band_top_percent": {"O 2p": 74, "Ni 3d": 24, "the rest": 2}, "shares_within_0.3_eV_of_the_conduction_band_bottom_percent": {"Ni 3d": 84, "O 2p": 11, "the rest": 5}, "shares_of_the_highest_filled_state_percent": {"O 2p": 77, "Ni 3d": 22, "the rest": 1}, "shares_of_the_lowest_empty_state_percent": {"Ni 3d": 83, "O 2p": 7, "the rest": 10}, "other_spins_edge_below_the_valence_band_top_eV": 0.46, "other_spins_edge_above_the_conduction_band_bottom_eV": 0.46, "top_and_bottom_have_opposite_spins": true}, "structure": {"cell": {"a": 2.975, "c": 7.231}, "sites": [["Mg", "2d", "1/3", "2/3", 0.3321], ["Ni", "1a", 0, 0, 0], ["O", "1b", 0, 0, 0.5], ["O", "2d", "1/3", "2/3", 0.8319]], "relaxed_in": "r²SCAN+U (U = 2.4 eV on Ni)", "starting_structure": "a calculated one from the Open Quantum Materials Database"}, "ground_state": {"method": "r²SCAN+U", "program": "our DFT code", "energy_above_hull_meV_per_atom": 12, "magnetic_order": "ferromagnetic", "kind_of_order_is_decided_in_this_method": false}, "notes_on_the_results": {"notes": ["The remaining notes are on the crystal's structure and ground state.", "Another structure of this formula, one from OQMD in space group Immm, lies 9 meV per atom below the crystal.", "The magnetic order is undecided, since the lowest states are too close to rank with confidence.", "The gap depends on the order: in r²SCAN+U and on the same k-points, another state, with opposed spins and no net moment, has a gap that is 0.08 eV wider."]}, "run_times": {"this_property": ["Our DFT code, r²SCAN+U single point with density of states (6 atoms, 400 k-points, 3,528-point k-mesh for the density of states, spin-polarised): 10 s on 16 vCPUs (AMD EPYC)."]}}